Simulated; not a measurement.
{"formula": "La5MnOs3O16", "space_group": "P-1", "property": "band gap and magnetic moments under pressure", "method": {"name": "r²SCAN+U (U = 1.7 eV on Mn), from cells of slightly less and more volume with the shape and atoms relaxed, at 0 K", "program": "dft", "known_error": "In our tests of r²SCAN on nine mostly stiff crystals without moments, the gap's dE/d ln V was on average 1.0 eV from the measured one and its dE/dP 7 meV per GPa, though a soft crystal's error per GPa can be many times that, and those tests say nothing of a magnet's slopes."}, "notes": ["The slopes leave out spin–orbit coupling, which can change them.", "The remaining notes are on the crystal's structure and ground state.", "With spin–orbit coupling a gap in r²SCAN+U is usually too narrow, so it needn't be nearer the real one than the gap without.", "The magnetic orders were compared without spin–orbit coupling, which is strong on Os, and can change which is lowest.", "r²SCAN+U can choose the wrong magnetic order, or give one to a crystal that really has none."], "caution": "Some of these results are doubtful; see the notes after them.", "values": {"gap_slope_with_pressure_meV_per_GPa": null, "gap_slope_with_log_volume_eV": null, "least_direct_gap_slope_with_log_volume_eV": 1.41, "log_moment_slope_with_log_volume": 0.63, "hydrostatic_bulk_modulus_GPa": 150}, "structure": {"cell": {"a": 5.665, "b": 5.672, "c": 10.17, "alpha": 93.97, "beta": 93.65, "gamma": 90.82}, "sites": [["La", "1a", 0, 0, 0], ["La", "2i", 0.0312, 0.5043, 0.7078], ["La", "2i", 0.4911, 0.972, 0.296], ["Mn", "1h", 0.5, 0.5, 0.5], ["Os", "1b", 0, 0, 0.5], ["Os", "2i", 0.4476, 0.4462, 0.1074], ["O", "2i", 0.0771, 0.0763, 0.6877], ["O", "2i", 0.1782, 0.2912, 0.4665], ["O", "2i", 0.2137, 0.6897, 0.1309], ["O", "2i", 0.2303, 0.2234, 0.1751], ["O", "2i", 0.2962, 0.8179, 0.4953], ["O", "2i", 0.3014, 0.779, 0.8688], ["O", "2i", 0.3165, 0.3087, 0.9317], ["O", "2i", 0.4607, 0.4604, 0.7032]], "relaxed_in": "r²SCAN+U (U = 1.7 eV on Mn)", "starting_structure": "a calculated one from the Materials Project"}, "ground_state": {"method": "r²SCAN+U", "program": "dft", "energy_above_hull_meV_per_atom": 0, "band_gap_eV": 0.87, "band_gap_with_spin_orbit_eV": 0.77, "magnetic_order": "antiferromagnetic"}, "notes_on_the_results": {"notes": ["With 2% less and more volume (steps of 0.02 in ln V), and the shape and atoms relaxed, in the same magnetic order, the pressure changes by +3.15 and −2.83 GPa, which is a bulk modulus of 150 GPa. Each 1% of volume changes a by 0.30%, b by 0.30% and c by 0.41%, and the angles too.", "The r²SCAN+U gap changes by −99 meV when squeezed and by +29 meV when stretched. Those make no single slope. The squeezed side alone gives a dE/d ln V of 4.95 eV and the stretched side 1.43, and neither counts as a result.", "The least direct gap changes by −28 meV when squeezed and by +28 meV when stretched, so its dE/d ln V is 1.41 eV and its dE/dP is −9.4 meV per GPa.", "The integral of the spin density's size, which is 0.44 μB per atom, changes by −1.29% when squeezed and by +1.24% when stretched, so d ln m/d ln V is 0.63.", "The remaining notes are on the crystal's structure and ground state.", "The ground state's band edges weren't searched for again with spin–orbit coupling, so its gap with that may be too wide.", "The crystal has moments on Os, which has no U, and in our tests on such compounds the gap in r²SCAN+U was typically a third of HSE06's."]}, "run_times": {"this_property": ["r²SCAN+U relaxation in a fixed cell, 9 runs (50 atoms, 64 k-points, spin-polarised): from 3.4 min (4 steps) to 14 min (6 steps) on 16 vCPUs, summing to 50 min.", "r²SCAN+U single point with band energies, 3 runs (50 atoms, 64 k-points, bands at 34 k-points, spin-polarised): 79 s to 3.1 min each on 16 vCPUs, summing to 7.0 min.", "Together these used 15 vCPU-hours."]}}